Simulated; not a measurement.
{"formula": "Y2SnGe2", "space_group": "Cmmm", "property": "band gap", "method": {"name": "HSE06, without phonons or spin–orbit coupling", "program": "dft", "known_error": "In our tests HSE06 closed several narrow gaps, of up to 0.3 eV, and an optical one of 0.75 eV. A zero can also be false where the real crystal has a lower symmetry."}, "values": {"band_gap_eV": 0.0, "band_gap_with_spin_orbit_eV": null}, "structure": {"cell": {"a": 3.911, "b": 14.65, "c": 4.12}, "sites": [["Y", "4i", 0, 0.1341, 0], ["Sn", "2c", 0.5, 0, 0.5], ["Ge", "4j", 0, 0.3061, 0.5]], "relaxed_in": "r²SCAN", "starting_structure": "a calculated one from the Alexandria database"}, "ground_state": {"method": "r²SCAN", "program": "dft", "energy_above_hull_meV_per_atom": 82, "band_gap_eV": 0.0, "band_gap_with_spin_orbit_eV": 0.0, "magnetic_order": "none"}, "notes_on_the_results": {"notes": ["HSE06 with spin–orbit coupling wasn't run, since so plain a metal would have no gap with it either."]}, "run_times": {"this_property": ["HSE06 single point with band energies (5 atoms, 189 k-points, bands at 12 k-points): 33 s on 16 vCPUs (Intel Xeon)."]}}